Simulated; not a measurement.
{"step": "HCOOH* → HCOO* + H*", "covered_by": "F*, 10 in the cell, or 9.9 a nm²", "face": "Rh(111)", "about": "Part of a network of reactions for the thermal atomic layer deposition of Rh on itself. The slab was cut from the crystal at rev-vdW-DF2's lattice (a = 3.811 Å), and is 6.6 Å thick, with its lowest 50% of atoms held. In rev-vdW-DF2's tests of this slab with Cl, CO and an adatom, a finer k-mesh than the energies' moved an energy of adsorption by up to 0.01 eV (0.6%), a wider cell (where the site was the same) by 0.04 eV (2.1%), and more held layers by 0.06 eV (3.0%), where the percentages are of those energies' mean size. The clean slab has no moment in rev-vdW-DF2, but r²SCAN+rVV10 has a magnetic state that is 3 meV an atom lower, which isn't used.", "method": "Plane-wave PAW DFT in our DFT code. rev-vdW-DF2 made the structures and vibrations, from starts that learned potentials proposed, and r²SCAN+rVV10, optB88-vdW and RPBE are single points on those structures. optB88-vdW is close kin to rev-vdW-DF2, so their agreement shows little. RPBE has no dispersion, so it binds large fragments too weakly, to the slab and to each other. A star marks what is adsorbed. Energies are electronic, with no zero-point energy unless they say so. PET-MAD ran with D3 dispersion. The slab is Rh64, with its lowest 32 atoms held, in a cell of 1.01 nm² by 22.5 Å, with a dipole correction. Its k-mesh is 2×2 shifted for structures and 3×3 shifted for energies, which are extrapolated from a Gaussian smearing of 0.2 eV. Each energy had a search for lower electronic states. rev-vdW-DF2's also tested for a magnet, and the other methods have spin only where it found one. In a bond or a structure the slab's atoms are marked (s) and the layer's (l), and z is from the slab's highest atom under the layer alone. Atoms count as bonded within 1.22 times the sum of their covalent radii plus 0.1 Å, and hollows of different stacking aren't told apart. Wavenumbers are with the slab held still, so by the reduced mass the stretch of a bond to one of its atoms is too low, by up to about half where that atom is much the lighter. The layer is held still too, so the stretch of a heavy atom's bond to one of its light atoms can be several times too low. The layer's copies are spectators, and whatever the equation names is added to them. Every structure has that same count, which stay whole on the slab but are arranged anew, and its energy is taken against the layer alone, as its own search arranged it, which needn't be the lowest way. What is added can squeeze the spectators into the rest of a small cell, which can cost more than on a wide face at this coverage. Only a metal atom that is added, bare or in a complex, may bond to spectators, and not if one of its ligands is their like. Any other bond to one counts as another species, and so as another step. Whether such a layer would form, or last at a process's temperature, isn't tested here. Each reactant and product is at its lowest found, in a cell of its own with the whole layer.", "the_layer_alone_in_rev-vdW-DF2": {"copies_by_their_bonds": {"F to 2 Rh": 4, "F to 1 Rh": 3, "F to 3 Rh": 3}}, "search": "The learned potential PET-MAD began 18 scans and 40 guesses with the bonds half made, tried tops in 112 further arrangements of the spectators, and refined the lowest. DFT tried 2 of its lowest paths, and a lower one may exist. Moves between sites, of the spectators too, are taken to be faster than the step.", "known_errors": ["Against 15 barriers of small molecules on Ru, Rh, Ir and NiAl, derived from measurements (three are those of functionals that match molecular beams, one of them RPBE), the mean absolute error was 0.41 eV (46% of the mean size) in rev-vdW-DF2, 0.50 (55%) in r²SCAN+rVV10, 0.35 (39%) in optB88-vdW and 0.16 (18%) in RPBE. On average rev-vdW-DF2 put the 7 from the gas 0.56 eV (77%) too low, the 5 splittings on the surface 0.29 eV (31%) too low and the 3 recombinations 0.28 eV (22%) too high. In rev-vdW-DF2, 29 differences between them of over 0.2 eV (0.87 on average) were 58% off, and 86% had the right sign. So rev-vdW-DF2 missed our pass mark (0.2 eV and 25%, with differences under 50% off and 85% right in sign). RPBE met it. Trends between faces are barely tested. No measured case had a halogen, a precursor or a large ligand, or was on Mo or a silicide.", "That check is of clean faces. Among spectators only two values were checked, water's binding among O on Ru and CO's barrier to burning among O on Rh (with 0.44 of a layer, against the measured 0.5), and the mean absolute error was 0.18 eV (20% of the mean size) in rev-vdW-DF2, 0.33 (37%) in r²SCAN+rVV10, 0.18 (21%) in optB88-vdW and 0.27 (30%) in RPBE. These are too few for a pass.", "A lower arrangement may exist. A fragment that is no step's reactant has seldom had such a start.", "Of 161 random states and tops on covered faces, a search twice as long from another seed found one lower by over 0.1 eV for 29 (18%), by 1.12 eV at most, and only a higher one for 25. It found one for 1 of the 2 that had none.", "In 14 random cases with no spin in the narrower cells, VASP's r²SCAN+rVV10 gave the saddles' heights over their two ends within 0.008 eV of this program's on average (1.0% of their mean size), and 0.04 eV at worst."], "outcome": "The top is a saddle that was converged on DFT's forces, with a negative curvature along its mode. DFT relaxations from its two sides gave the structures before and after it. Those could stop at 0.05 eV/Å, so either may be a shelf and no true minimum.", "top_above_the_reactants_eV": {"covered": {"rev-vdW-DF2": 1.54, "r²SCAN+rVV10": 1.43, "optB88-vdW": 1.59, "RPBE": 1.91, "range": "0.48 eV, 30% of their mean size (0.16 eV without RPBE)"}}, "top_above_the_free_molecule_eV": {"covered": {"rev-vdW-DF2": 0.1, "r²SCAN+rVV10": -0.24, "optB88-vdW": 0.08, "RPBE": 1.34, "range": "1.58 eV, 359% of their mean size (0.34 eV without RPBE)", "signs": "differ"}, "clean": {"rev-vdW-DF2": -0.34, "r²SCAN+rVV10": -0.53, "optB88-vdW": -0.36, "RPBE": 0.38}}, "top_above_the_products_eV": {"covered": {"rev-vdW-DF2": 1.06, "r²SCAN+rVV10": 0.96, "optB88-vdW": 1.05, "RPBE": 1.12, "range": "0.16 eV, 15% of their mean size (0.10 eV without RPBE)"}, "clean": {"rev-vdW-DF2": 1.02, "r²SCAN+rVV10": 1.19, "optB88-vdW": 1.02, "RPBE": 0.88}}, "reaction_energy_eV": {"covered": {"rev-vdW-DF2": 0.48, "r²SCAN+rVV10": 0.47, "optB88-vdW": 0.54, "RPBE": 0.8, "range": "0.33 eV, 58% of their mean size (0.07 eV without RPBE)", "signs": "agree"}}, "rise_of_the_top_from_the_clean_face_eV": {"rev-vdW-DF2": 0.43, "r²SCAN+rVV10": 0.29, "optB88-vdW": 0.44, "RPBE": 0.97, "range": "0.68 eV, 128% of their mean size (0.15 eV without RPBE)", "signs": "agree"}, "rates": {"about": "By transition-state theory, at kT/h over the highest in free energy of the top and the two sides, with no tunnelling, diffusion or count of equivalent paths. Where two fragments meet, a constant is per site, and is to be multiplied by both coverages. The adsorbate's atoms vibrate harmonically on a rigid slab, with imaginary modes and those under 50 cm⁻¹ raised to that, which understates the entropy of what is loosely bound. They leave out the layer's own vibrations and the entropy of its arrangements.", "°C": [200, 300, 400], "forward": {"rev-vdW-DF2_zero_point_change_to_the_top_eV": -0.19, "rev-vdW-DF2_prefactor_over_the_top_at_300_°C_per_s": "2.5e+12", "log10_rate_constant_per_s": {"rev-vdW-DF2": [-2.0, 0.5, 2.4], "r²SCAN+rVV10": [-0.8, 1.5, 3.2], "optB88-vdW": [-2.6, 0.1, 2.0], "RPBE": [-6.0, -2.8, -0.4], "range": [5.2, 4.3, 3.6], "range_without_RPBE": [1.8, 1.4, 1.2]}}, "backward": {"rev-vdW-DF2_zero_point_change_to_the_top_eV": -0.06, "rev-vdW-DF2_prefactor_over_the_top_at_300_°C_per_s": "1.3e+13", "log10_rate_constant_per_s": {"rev-vdW-DF2": [2.4, 4.4, 5.7], "r²SCAN+rVV10": [3.5, 5.2, 6.4], "optB88-vdW": [2.5, 4.4, 5.7], "RPBE": [1.8, 3.8, 5.3], "range": [1.7, 1.4, 1.1], "range_without_RPBE": [1.1, 0.8, 0.7]}}, "from_the_gas": {"about": "Of an ideal gas that is trapped at every collision, and then either leaves or takes this step, on 15 sites a nm². It assumes a free way to where the path begins, which may be a ready hole in the layer, so the real chance may be orders of magnitude lower.", "collisions_per_site_and_s_at_10_Pa": [12000.0, 11000.0, 10000.0], "log10_chance_per_collision_if_the_way_in_is_free": {"rev-vdW-DF2": [-4.6, -4.5, -4.5], "r²SCAN+rVV10": [-1.1, -1.6, -2.0], "optB88-vdW": [-4.4, -4.4, -4.3], "RPBE": [-17.9, -15.5, -13.8], "range": [16.8, 13.9, 11.8], "range_without_RPBE": [3.5, 2.9, 2.5]}}}, "in_rev-vdW-DF2": {"apart": {"HCOOH*": "O to 1 Rh", "H*": "H to 3 Rh", "HCOO*": "O to 1 Rh (×2)"}, "along_the_path": {"before": {"eV_against_the_top_on_the_structures_mesh": -1.06, "parting_O4–H5_Å": 1.03, "bonded": "O to 1 Rh"}, "top": {"eV_against_the_top_on_the_structures_mesh": 0.0, "parting_O4–H5_Å": 1.41, "bonded": "O to 1 Rh (×2); H to 2 Rh"}, "after": {"eV_against_the_top_on_the_structures_mesh": -0.36, "parting_O4–H5_Å": 2.21, "bonded": "O to 1 Rh (×2); H to 3 Rh"}}, "at_the_top": {"bonds_to_the_slab_Å": {"O1–Rh(s)": [2.06], "O4–Rh(s)": [2.27], "H5–Rh(s)": [1.74, 1.95]}, "own_bonds_Å": {"O1–C2": 1.25, "C2–H3": 1.1, "C2–O4": 1.29}, "bader_charge_e": -0.09, "bader_charges_e": {"O1": -1.04, "C2": 1.57, "H3": 0.15, "O4": -0.99, "H5": 0.22}, "work_function_eV": {"the_layer_alone": 7.8, "with_it": 7.02}, "wavenumbers_cm-1": "747i 131 142 240 253 341 423 700 762 889 961 1254 1304 1487 3005", "to_the_nearest_spectators_Å": ["H5–F(l) 2.44", "C2–F(l) 2.54", "O1–F(l) 2.80"], "structure_Å": "O1 0.00 0.00 2.04; C2 -0.59 -0.91 2.67; H3 -0.38 -1.01 3.75; O4 -1.47 -1.73 2.20; H5 -2.24 -1.00 1.26; Rh(s) -0.07 0.10 -0.01; Rh(s) -1.41 -2.21 -0.01; Rh(s) -2.74 0.12 0.02; F(l) -4.26 -2.23 1.89; F(l) 1.25 -2.46 1.87; F(l) -2.33 1.50 1.62"}}, "doubts": ["The barrier to getting through the layer from the gas has no estimate here, and may be what limits this step."], "run_times": ["a search for a fragment's layers with the learned potential PET-MAD (88 atoms): 1,709 s on 16 vCPUs (AMD EPYC).", "anneals by molecular dynamics, and relaxations with a learned potential, and not DFT (74 atoms): 104 s on one shared H100.", "relaxations with a learned potential, and not DFT (74 atoms): 1 s on one shared H100.", "rev-vdW-DF2 relaxation of a slab in our DFT code, 4 runs (74 atoms): 43 to 80 s each on 16 vCPUs (AMD EPYC).", "rev-vdW-DF2 single point on a slab in our DFT code, with a search for lower electronic states, 3 runs (74 to 79 atoms): 16 to 718 s each on 16 vCPUs (AMD EPYC, Intel Xeon).", "a search for a fragment's poses with the learned potential PET-MAD (69 atoms): 564 s on 16 vCPUs (AMD EPYC).", "a search for a step's saddles with the learned potential PET-MAD, 2 runs (69 to 79 atoms): 804 to 2,165 s each on 16 vCPUs (AMD EPYC).", "a search for a fragment's poses among spectators with the learned potential PET-MAD (79 atoms): 481 s on 16 vCPUs (AMD EPYC).", "rev-vdW-DF2 search for a saddle and its ends in our DFT code, with the learned potential PET-MAD choosing the steps (79 atoms): 2,137 s on 16 vCPUs (Intel Xeon).", "r²SCAN+rVV10 single point on a slab in our DFT code, with a search for lower electronic states, 2 runs (74 to 79 atoms): 117 to 700 s each on 16 vCPUs (AMD EPYC, Intel Xeon).", "optB88-vdW single point on a slab in our DFT code, with a search for lower electronic states, 2 runs (74 to 79 atoms): 38 to 72 s each on 16 vCPUs (AMD EPYC, Intel Xeon).", "RPBE single point on a slab in our DFT code, with a search for lower electronic states, 2 runs (74 to 79 atoms): 30 to 61 s each on 16 vCPUs (AMD EPYC, Intel Xeon).", "rev-vdW-DF2 force constants of an adsorbate by finite differences in our DFT code (79 atoms): 549 s on 16 vCPUs (Intel Xeon)."]}